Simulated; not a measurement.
{"formula": "Ca2Ta2O7", "space_group": "Fd-3m", "property": "large polarons", "method": {"name": "r²SCAN, by Fröhlich's model and Feynman's solution of it, from the band masses, the Born charges and the vibrations at Γ", "program": "dft", "known_error": "In our tests on six simple semiconductors and halides, the electrons' coupling lay within 20% of the value that follows from measurements in five (listed by Devreese, arXiv:cond-mat/0004497) and was half of it in CuCl (whose measured phonon we took from memory), and holes, edges of d or f bands and compounds of Pb, Bi or Po weren't tested."}, "notes": ["Spin–orbit coupling is left out. Where an edge is made of the levels of Ta, other than s levels, it can change that carrier's mass severalfold, and the other values change with the mass.", "Masses are in electron masses, at the polar phonons' energy from each band edge, and α is the Fröhlich coupling. The model leaves out short-range forces, which can trap a carrier whatever its α.", "The remaining notes are on the crystal's structure and ground state.", "A real form can lie above another if it is made at high pressure or temperature. DFT can also misrank two forms, as r²SCAN puts rutile above anatase, and hcp Co above bcc.", "The gap in r²SCAN is typically 20 to 30% too narrow, by our tests."], "structure": {"origin_choice": 2, "cell": {"a": 10.432}, "sites": [["Ca", "16c", 0, 0, 0], ["Ta", "16d", 0.5, 0.5, 0.5], ["O", "8a", 0.125, 0.125, 0.125], ["O", "48f", 0.4326, 0.125, 0.125]], "relaxed_in": "r²SCAN", "starting_structure": "a measured one from the Crystallography Open Database"}, "values": {"electron_frohlich_coupling": 2.5, "electron_polaron_binding_meV": 200, "electron_polaron_mass_m_e": 1.5, "hole_frohlich_coupling": 4.24, "hole_polaron_binding_meV": 349, "hole_polaron_mass_m_e": 8.4, "mean_longitudinal_polar_phonon_meV": 77}, "ground_state": {"method": "r²SCAN", "program": "dft", "energy_above_hull_meV_per_atom": 15, "magnetic_order": "none"}, "notes_on_the_results": {"notes": ["ε∞ is 4.48 and ε₀ is 61.6, and 1/ε∞ − 1/ε₀, as a mean over directions, is 0.207. The longitudinal polar modes that screen most lie between 28 and 97 meV. One mean stands for them only roughly.", "Electrons, at Γ: the conductivity mass is 0.89, and α uses ⟨√m⟩² = 0.79, over 2 bands. Summed over the polar modes, α is 2.50, and with a mean phonon of 77 meV the length √(ħ/2mω) is 7.9 Å. The polaron is bound by 200 meV, and its mass is 1.5. The bands' mixing, which is left out, would make the polaron heavier.", "Holes, at Γ: the conductivity mass is 3.0, and α uses ⟨√m⟩² = 2.3, over 3 bands. Summed over the polar modes, α is 4.24, and with a mean phonon of 77 meV the length √(ħ/2mω) is 4.7 Å. The polaron is bound by 349 meV, and its mass is 8.4. The bands' mixing, which is left out, would make the polaron heavier. By direction and band, the masses run from about 0.98 to 3.6 or more, so one mass stands for them only roughly. So heavy a carrier, with so short a length, may really be a small polaron, which this model doesn't describe. The band is no ellipsoid, and by a rough estimate its warping could change the polaron's mass by a tenth to a fifth.", "Each band within 0.12 eV of an edge is calculated out to 0.4 Å⁻¹ from it, and interpolated smoothly between the calculated directions. The conductivity mass is from the carriers' mean squared speed in those bands, by Boltzmann's weights. Their kT is set to two fifths of the phonons' energy, so that a parabolic band's current would be carried at that energy.", "For the coupling and the range of masses, a band is taken as a parabola in each direction, which understates α and the polaron's mass where it flattens further out. Where it doesn't reach the phonons' energy, the parabola is fitted where it comes nearest to that, and is rough. In the coupling, a split-off band counts by its Boltzmann factor at 300 K, or is left out if it's over 0.04 eV away and flat in some direction. A polaron's mass is the conductivity mass times the factor that Feynman's whole solution gives for the ellipsoid that best fits its band.", "The remaining notes are on the crystal's structure and ground state.", "The crystal lies 15 meV per atom above another structure of this formula, one built by analogy with a form of Ca₂Nb₂O₇, in space group P2_1."]}, "run_times": {"this_property": ["r²SCAN DFPT Γ-point phonons, permittivity and Born charges with their ground state (22 atoms, 4×4×4 k-mesh, 4×4×4 k-mesh for the field's response in a reduced basis): 8.7 min on 16 vCPUs (Intel Xeon).", "r²SCAN single point with band energies (22 atoms, 3×3×3 k-mesh, bands at 49 k-points): 9 s on 16 vCPUs (Intel Xeon).", "Together these used 2.4 vCPU-hours."]}}